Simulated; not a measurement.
{"formula": "La2AcHg", "space_group": "P4/mmm", "property": "barrier to an atom's migration", "of": {"atom": "La", "mechanism": "vacancy", "path": "the easiest"}, "method": {"name": "a search for hops in the learned potential PET-MAD, which gave no path to be calculated in r²SCAN", "program": "UPET 0.3.1 and ASE 3.30", "known_error": "For vacancies in eight pure metals in our tests, plain r²SCAN missed measured barriers by 0.12 eV on average."}, "notes": ["Within one search, any second potential only recalculates the energies, with no atom moved, and its figures aren't given here.", "The values leave out spin–orbit coupling."], "values": {"barrier_eV": null}, "structure": {"cell": {"a": 3.917, "c": 9.029}, "sites": [["La", "2g", 0, 0, 0.2875], ["Ac", "1c", 0.5, 0.5, 0], ["Hg", "1d", 0.5, 0.5, 0.5]], "relaxed_in": "r²SCAN", "starting_structure": "a calculated one from the Alexandria database"}, "ground_state": {"method": "r²SCAN", "program": "dft", "energy_above_hull_meV_per_atom": 36, "magnetic_order": "none"}, "notes_on_the_results": {"notes": ["No barrier is given, since the perfect crystal is unstable in the learned potential PET-MAD: relaxed from small random shifts, its atoms end up to 0.5 Å from their sites, and its energy falls by 9 meV per atom, which is too far for the search to follow hops between those sites. That rests on structures that the potential relaxed and DFT didn't."]}, "run_times": {"this_property": ["The learned potential PET-MAD, relaxations and nudged elastic bands for a vacancy's hops, unfinished (63 atoms): 43 s on 16 vCPUs (AMD EPYC)."]}}